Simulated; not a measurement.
{"formula": "IrGa", "space_group": "C2/m", "property": "Mössbauer parameters", "of": {"nucleus": "193Ir"}, "method": {"name": "r²SCAN", "program": "dft", "known_error": "These runs use's own PAW data, which differ from the ground state's."}, "notes": ["Spin–orbit coupling is left out, which can move the gradients at and beside Ir. In our tests it moved some heavy elements' by next to nothing, and Bi's in Bi₂Se₃ by over half."], "structure": {"cell": {"a": 17.69, "b": 2.958, "c": 4.333, "beta": 99.11}, "sites": [["Ir", "4i", 0.0595, 0, 0.2825], ["Ir", "4i", 0.1818, 0, 0.8277], ["Ga", "4i", 0.3136, 0, 0.6613], ["Ga", "4i", 0.4374, 0, 0.2136]], "relaxed_in": "r²SCAN", "starting_structure": "a guess, made by putting other elements into another crystal's structure, and relaxing or resizing it with learned potentials"}, "values": {"sites": {"Ir1": {"isomer_shift_mm_per_s": -1.21, "quadrupole_splitting_mm_per_s": 0.78, "Vzz_1e21_V_per_m2": 4.92, "asymmetry": 0.36, "Vzz_axis": "at 53° to its shortest bond (to Ga)"}, "Ir2": {"isomer_shift_mm_per_s": -1.1, "quadrupole_splitting_mm_per_s": -0.37, "Vzz_1e21_V_per_m2": -2.4, "asymmetry": 0.22, "Vzz_axis": "at 23° to its shortest bond (to Ga)"}}, "mean_isomer_shift_mm_per_s": -1.15}, "ground_state": {"method": "r²SCAN", "program": "dft", "energy_above_hull_meV_per_atom": 0, "magnetic_order": "none"}, "notes_on_the_results": {"notes": ["The parameters are for atoms at rest. Velocities are for the γ ray of 73 keV. The splitting has the sign of eQVzz, for the ground level's tabulated quadrupole moment Q of +751 mb (Stone, IAEA, INDC(NDS)-0833, 2021). A site's number counts its element's sites in the structure's order.", "By Löwdin's projections in the DFT code, Ir1's d orbitals hold 8.14 electrons, and dxy + dx²−y² − (dxz + dyz)/2 − dz² is −0.04, with z along the axis of Vzz; Ir2's d orbitals hold 8.13 electrons, and dxy + dx²−y² − (dxz + dyz)/2 − dz² is −0.02, with z along the axis of Vzz. These counts move charge from anions to cations, so they compare only between sites with like neighbours, and to about 0.03 electron. A positive imbalance makes Vzz more positive, but uneven p orbitals, which aren't counted, often outweigh it.", "The isomer shift is against Ir metal, from the density at the nucleus by a straight line that is fitted to the measured shifts of 7 sites. So few sites make the known error itself unsure, and five of them are complex ions, which we calculated in salts of our own choice."]}, "run_times": {"this_property": ["r²SCAN single point with electric field gradients (8 atoms, 4,160 k-points): 36 s on 16 vCPUs (Intel Xeon).", "r²SCAN single point with electric field gradients on a coarser k-mesh as a check (8 atoms, 1,728 k-points): 40 s on 4 vCPUs (Intel Xeon).", "r²SCAN single point (8 atoms, 960 k-points): 15 s on 16 vCPUs (AMD EPYC).", "Together these used 16 vCPU-minutes."]}}